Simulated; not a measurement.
{"formula": "Na4In3GaS8", "space_group": "R-3m", "property": "Bader charges", "method": {"name": "r²SCAN, with Bader's analysis of the density", "program": "our DFT code", "known_error": "In our tests on over 100 crystals, our DFT code's and VASP's mean charges of an element differed by 0.01 e in the median, and by about 0.3 e at most, in perchlorates, where our DFT code's match a calculation with all the electrons."}, "notes": ["A Bader charge is not an oxidation state: in a salt it's usually smaller, and in an alloy it also counts how the atoms share the space.", "Our own script averages the atoms' charges, and gives any maximum of the density on a bond between two like atoms of a non-metal or metalloid to those atoms.", "The remaining notes are on the crystal's structure and ground state.", "The gap in r²SCAN is typically 20 to 30% too narrow, by our tests."], "structure": {"cell": {"a": 7.545, "c": 19.862}, "sites": [["Na", "3a", 0, 0, 0], ["Na", "9e", 0.5, 0, 0], ["In", "9d", 0.5, 0, 0.5], ["Ga", "3b", 0, 0, 0.5], ["S", "6c", 0, 0, 0.2404], ["S", "18h", 0.1602, 0.8398, 0.5715]], "relaxed_in": "r²SCAN", "starting_structure": "a calculated one from the Alexandria database"}, "values": {"mean_charges_e": {"Na": 0.86, "In": 1.46, "Ga": 1.39, "S": -1.15}, "mean_basin_volumes_Å3": {"Na": 9.2, "In": 14.8, "Ga": 11.1, "S": 29.2}}, "ground_state": {"method": "r²SCAN", "program": "our DFT code", "energy_above_hull_meV_per_atom": 43, "magnetic_order": "none"}, "run_times": {"this_property": ["Our DFT code, r²SCAN single point with Bader charges (16 atoms, 5×5×5 k-mesh): 48 s on 4 vCPUs (Intel Xeon)."]}}